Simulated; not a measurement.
{"material": "amorphous Ti₉₂La₈ oxide", "nominal_atomic_percent": {"La": 2.7, "O": 66.22, "Ti": 31.08}, "how_its_cells_were_made": "The learned potential PET-MAD-S 1.6 cooled 6 melts of about 100 atoms (starting temperature 2800 to 3300 K) at 61 to 73 K/ps, with its pressure corrected to DFT's, to 45% of their starting temperature, and then to 300 K in a few ps. VASP, in r²SCAN+rVV10 without spin, then relaxed each glass's atoms and volume at 0 K. Springs kept the hot anions from pairing. So fast a quench leaves more disorder than a real glass has, and the composition may really crystallise or unmix.", "cell": "Number 1 of 6. One cell's values scatter about the glass's.", "atoms_in_the_cell": {"La": 2, "O": 65, "Ti": 31}, "structure": {"method": "A learned potential's quench, last relaxed in r²SCAN+rVV10 by our DFT code.", "cubic_cell_side_angstrom": 10.337, "positions_angstrom": {"La": [[1.9, 7.84, 3.75], [8.78, 6.73, 8.19]], "O": [[0.72, 9.7, 4.96], [7.7, 2.85, 5.43], [10.22, 6.96, 0.28], [1.85, 0.7, 6.78], [0.09, 6.54, 3.12], [1.78, 5.18, 4.84], [9.45, 2.55, 3.21], [5.46, 3.52, 7.16], [2.39, 4.69, 0.02], [4.68, 5.8, 9.47], [7.92, 2.66, 0.89], [10.07, 6.87, 6.01], [7.04, 2.8, 8.93], [3.29, 5.55, 7.14], [9.56, 1.93, 8.19], [2.12, 7.74, 6.05], [10.33, 2.28, 5.78], [8.95, 8.44, 3.69], [5.01, 8.17, 6.82], [2.36, 8.92, 8.37], [7.66, 7.65, 1.12], [4.27, 0.77, 7.39], [4.76, 1.04, 2.23], [10.01, 4.3, 10.26], [4.61, 2.98, 9.43], [8.61, 4.38, 7.92], [5.24, 5.89, 5.29], [3.07, 0.46, 10.16], [8.14, 10.23, 9.56], [0.67, 9.62, 10.32], [2.6, 7.37, 0.51], [10.07, 1.68, 0.29], [0.98, 4.18, 2.17], [6.89, 6.91, 3.47], [8.66, 0.47, 4.65], [6.32, 4.39, 3.16], [3.09, 5.64, 2.61], [5.26, 6.16, 1.58], [4.52, 3.41, 1.6], [5.07, 1.75, 4.87], [4.39, 7.68, 3.76], [7.22, 5.14, 10.19], [4.79, 8.6, 9.61], [0.23, 0.44, 2.52], [5.6, 8.99, 1.65], [4.09, 4.01, 4.17], [5.59, 0.62, 9.72], [7.56, 7.47, 5.91], [2.31, 2.1, 1.31], [7.0, 8.07, 8.97], [2.14, 2.1, 4.17], [7.02, 1.99, 3.23], [6.85, 0.81, 6.88], [3.5, 9.96, 4.65], [6.23, 9.51, 4.21], [10.08, 9.24, 7.83], [1.69, 2.53, 8.99], [7.78, 10.2, 1.67], [2.98, 2.99, 6.44], [0.96, 6.71, 8.31], [8.57, 5.02, 2.23], [6.43, 5.85, 7.77], [8.87, 4.88, 4.91], [2.72, 9.55, 2.21], [0.64, 4.31, 7.02]], "Ti": [[6.57, 9.35, 10.33], [1.23, 9.24, 6.73], [5.79, 1.72, 8.05], [8.79, 3.07, 9.58], [4.25, 4.4, 6.15], [3.33, 1.2, 5.44], [5.41, 7.27, 8.38], [1.61, 0.32, 1.28], [5.26, 2.71, 3.14], [9.15, 3.67, 6.36], [7.46, 8.69, 2.77], [2.17, 4.0, 3.61], [5.84, 7.75, 5.26], [1.55, 5.99, 6.71], [1.25, 7.85, 9.76], [3.8, 9.93, 8.77], [1.37, 2.56, 7.23], [1.27, 3.3, 0.25], [6.99, 1.04, 5.09], [3.56, 5.84, 0.69], [5.98, 4.46, 8.92], [9.74, 0.29, 9.1], [0.04, 0.98, 4.37], [4.84, 5.8, 3.42], [10.21, 5.61, 1.62], [8.79, 1.42, 1.81], [7.1, 5.97, 1.5], [4.21, 1.92, 0.49], [8.03, 3.67, 3.66], [4.54, 9.66, 2.96], [8.87, 6.87, 4.69]]}}, "density": {"method": "The volume that VASP's r²SCAN+rVV10 gave after the learned potential's quench.", "known_error": "It was 4% from the measured density (root mean square) in 45 oxide glasses and dense films.", "g_per_cm3": 4.21}, "thermal_conductivity": {"method": "Calculated by the harmonic theory of Allen and Feldman, in r²SCAN+rVV10 without spin, by our plane-wave PAW DFT code. That relaxed the cell's atoms again at its volume, to 0.003 eV/Å, and found its force constants by perturbation theory, at 500 eV and Γ. They were interpolated to 4×4×4 wavevectors, with the long-ranged forces of the Born charges. A mode's diffusivity sums its couplings to the others by the heat flux, and we gave that sum's delta function a Gaussian's standard deviation of 1.2 meV, which is four spacings of the lower half of the modes. The modes have Bose–Einstein statistics, and the structure is frozen at every temperature. Anharmonicity, the long free paths of sound waves, any electrons' heat and a film's interfaces are left out.", "known_error": "It usually reads low, and it failed its check on films. For about 55 bulk oxide glasses at room temperature, it gave a median 0.8 of the measured value, and 0.65 to 1.1 for eight in ten. About a quarter of those were measured as diffusivities, which we multiplied by our own heat capacities. For 19 oxide and nitride films the median was 0.8 too, but that range was 0.5 to 1.6, and it predicted the changes between one laboratory's films no better than assuming none. In–Zn and In–Ga–Zn oxides read 0.45 to 0.75, and no oxide of Hf or Zr could be checked. Other temperatures are nearly unchecked, and the cold values can be much lower still, as Si₃N₄'s was at 100 K.", "at_300_k_w_per_m_k": 1.17, "along_x_y_and_z_at_300_k_w_per_m_k": [1.1, 1.22, 1.2], "by_temperature_w_per_m_k": {"100 K": 0.52, "150 K": 0.771, "200 K": 0.952, "250 K": 1.08, "300 K": 1.17, "400 K": 1.29, "500 K": 1.35, "600 K": 1.39}}, "dielectric_response": {"method": "Perturbation theory in r²SCAN+rVV10 by our DFT code, on a shifted 2×2×2 mesh, with the ions' part from the harmonic modes at Γ. One soft mode can dominate that part in a cell.", "known_error": "These weren't themselves checked against measurements. In 356 oxide cells both constants were a median 2% above those of a method in VASP, whose static constant erred by about 25% against measured oxides. That one was 1.6 to 1.8 times too high for five of nine films with much La or Zr, and only 0.4 to 0.6 of the four highest measured constants, those of Nb₂O₅, SrTa₂O₆, LaLuO₃ and a bismuth borate.", "electronic_dielectric_constant": 5.68, "static_dielectric_constant": 37.2, "mean_born_charges_e": {"La": 4.68, "O": -2.7, "Ti": 5.36}}, "run_times": ["r²SCAN+rVV10 relaxation, perturbation theory with a field and Allen–Feldman sums in our DFT code (98 atoms): 435 s on 16 vCPUs (AMD EPYC)."]}